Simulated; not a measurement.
{"property": "hyperfine couplings of a paramagnetic defect, as ESR and ENDOR would see them", "host": "α-quartz SiO₂", "formula": "SiO2", "defect": "C on a site of Si next to F on a site of O", "symbol": "C_Si–F_O", "charge": 0, "spin_S": "1/2", "method": "Every coupling is calculated by DFT, and not measured, in the plane-wave PAW program VASP 6.6.1 (a patched build), with the tensors as in Szász, Hornos, Marsman and Gali (Phys. Rev. B 88, 075202). Each is under its method's name: the screened hybrid HSE06; DD-PBE0, an unscreened hybrid with a share of 1/ε∞ = 0.417 of exact exchange (with ε∞ from r²SCAN in our DFT code); the meta-GGA r²SCAN; or the GGA PBEsol. With less exact exchange a trapped carrier tends to spread further. The cell has 144 sites, on r²SCAN's lattice from our DFT code, with the Γ point alone, a cutoff of 400 eV and the PAW files C, F, O and Si_GW. The starting structure and the spin came from an earlier search over sites, shapes and spins, in r²SCAN and HSE06 in our DFT code. HSE06 relaxed it at that spin, aiming at forces under 0.05 eV/Å. Each method was then made self-consistent at that one structure and spin, from HSE06's orbitals. The contact term includes VASP's perturbative term for the core's polarisation at C, F and O, which VASP finds with a GGA's potential in every method. It leaves out the frozen core's polarisation at Si. The calculation is scalar-relativistic, with no spin–orbit coupling, and so has no g shift and no orbital term. It has no vibrations either. Nuclear spins, moments and abundances are from EasySpin's table, after Stone (IAEA INDC(NDS)-0658 and 0650).", "lab_check": "For nuclei other than transition-metal guests' own, the method passed its check against 73 measured couplings of 45 centres: HSE06's median error in a coupling's size was 7%, with 65 within 30%. DD-PBE0's was 7%, r²SCAN's 10% and PBEsol's 19%. HSE06's median error in 16 measured quadrupole couplings' sizes was 8%, and 58 of 71 centres had the point group of their source's model. Signs weren't checked, and many of the measured values were read from abstracts or from others' tables. Another 8 measured centres have no finished calculation.", "known_error": "In tests in HSE06 on a few centres, the largest coupling of the atom with the most spin changed by up to 7% in a cell twice as large (5 centres, in SiC, AlN, Si₃N₄ and HfO₂), by up to 3% with a higher cutoff and finer grids (9 centres), and by under 1% when relaxed further (10). In the first two of those tests, weaker couplings changed by up to 11% and 6%. All of those were at the Γ point. For five more centres in smaller cells of InGaZnO₄, In₂O₃ and ZnO, three of them at a mean-value point, the higher cutoff and finer grids changed none by over 4%. In narrower gaps the spin reaches further, and the errors are larger: for Se⁺ in Si, in PBEsol, 512 sites on a mesh changed the nearest Si's coupling by about 20%, and a weaker one by over a factor of two. Each PAW file was tested on a few small radicals or free ions, against all-electron X2C in PySCF in the same functional, with the coupling's operator by our own code. Each isotope below has VASP's error in a for the worst test with s-like spin, and for the worst with pure p or d spin, whose a comes from polarisation alone, where there was such a test. Those errors are percentages of the all-electron HSE06 value, and a positive one lies on the side away from zero. With p or d spin, much of r²SCAN's and PBEsol's difference from HSE06 in a is this error in the core's treatment, so b and the atoms' spins compare the functionals more fairly. The field gradients weren't tested in that way. Quadrupole couplings of B, Zn, Ga, Ge and In may be somewhat off. Searching 61 defects again, with three times the random moves, found a lower state at 7 of their 183 stable charges (4%).", "definitions": "Couplings are for H = S·A·I, with the state's whole spin S, and include the sign of the isotope's magnetic moment. The isotropic part a is the contact term. The axial part b is half of the dipolar principal value of largest size, so an axial tensor has a + 2b along its axis and a − b across it. At g = 2, 28.0 MHz splits a line by 1 mT. Vzz is the electric field gradient's principal value of largest size, and η is |Vxx − Vyy|/|Vzz|. In the methods other than HSE06, b and Vzz are from the principal values whose axes lie nearest to HSE06's. An atom's spin is the net spin, in electrons, of all the space that is nearer to it than to any other atom, so a vacancy's is shared among its neighbours. The parts by angular momentum are those within its PAW sphere, which misses much of a diffuse orbital and can take in some of a neighbour's. Places are in Å from the defect's middle. They and the axes are in the Cartesian frame of the primitive cell below. A small v is a vacancy.", "structure_in_HSE06": {"in_words": "One C lies between the sites, with 3 O at 1.34 to 1.37 Å. One F lies on a 2-fold site of O, with 1 Si at 1.58 Å. A 4-fold site of Si is empty, 1.04 Å from the C and 1.81 Å from the F. Those two atoms are 2.85 Å apart.", "atoms_as_element_x_y_z_spin": ["C -1.13 -0.31 -0.54 0.67", "F 1.39 0.31 0.62 0.00", "O -0.22 -1.07 -1.15 0.09", "O -1.32 -0.60 0.78 0.09", "O -0.95 1.03 -0.78 0.09", "Si 2.30 -0.29 1.77 0.00"]}, "spin_on_all_atoms_by_element": {"HSE06": {"C": 0.67, "F": 0.0, "O": 0.31, "Si": 0.02}, "DD-PBE0": {"C": 0.69, "F": 0.0, "O": 0.29, "Si": 0.02}, "r²SCAN": {"C": 0.67, "F": 0.0, "O": 0.3, "Si": 0.02}, "PBEsol": {"C": 0.63, "F": 0.0, "O": 0.34, "Si": 0.03}}, "isotopes": {"¹³C": {"I": "1/2", "γ/2π_MHz/T": 10.708, "natural_abundance_percent": 1.07, "tests_on_radicals": {"with s-like spin": {"all_electron_a_in_HSE06_MHz": 288, "VASP's_error_percent": {"HSE06": 1, "r²SCAN": 9, "PBEsol": 5}}, "with pure p spin": {"all_electron_a_in_HSE06_MHz": 83.2, "VASP's_error_percent": {"HSE06": 5, "r²SCAN": 40, "PBEsol": 19}}, "VASP's_error_in_b_in_HSE06_percent": 3}}, "¹⁹F": {"I": "1/2", "γ/2π_MHz/T": 40.078, "natural_abundance_percent": 100.0, "tests_on_radicals": {"with s-like spin": {"all_electron_a_in_HSE06_MHz": 999, "VASP's_error_percent": {"HSE06": -1, "r²SCAN": 7, "PBEsol": 0}}, "with pure p spin": {"all_electron_a_in_HSE06_MHz": 153, "VASP's_error_percent": {"HSE06": 32, "r²SCAN": 205, "PBEsol": 59}}, "VASP's_error_in_b_in_HSE06_percent": 1}}, "¹⁷O": {"I": "5/2", "γ/2π_MHz/T": -5.774, "Q_barn": -0.0256, "natural_abundance_percent": 0.038, "tests_on_radicals": {"with s-like spin": {"all_electron_a_in_HSE06_MHz": -275, "VASP's_error_percent": {"HSE06": 3, "r²SCAN": 15, "PBEsol": 6}}, "with pure p spin": {"all_electron_a_in_HSE06_MHz": -58.8, "VASP's_error_percent": {"HSE06": 5, "r²SCAN": 69, "PBEsol": 19}}, "VASP's_error_in_b_in_HSE06_percent": 2}}, "²⁹Si": {"I": "1/2", "γ/2π_MHz/T": -8.465, "natural_abundance_percent": 4.6832, "tests_on_radicals": {"with s-like spin": {"all_electron_a_in_HSE06_MHz": -416, "VASP's_error_percent": {"HSE06": 1, "r²SCAN": -5, "PBEsol": 2}}, "with pure p spin": {"all_electron_a_in_HSE06_MHz": -145, "VASP's_error_percent": {"HSE06": 3, "r²SCAN": -15, "PBEsol": 8}}, "VASP's_error_in_b_in_HSE06_percent": -1}}}, "about_the_shells": "No symmetry was imposed on the runs. The approximate point group has those of the crystal's operations that keep the nearby atoms within 0.07 Å (0.2 Å in a flexible network, if its bonds match), and the main spins and their couplings within 15%, in HSE06 or on a mesh if one was run. Spins and tensors are averaged over it, since the supercell and its k-point often have less symmetry than the defect. Where they split like nuclei by more than that, the group found is too low. A shell is the nuclei of one element that lie about as far from the defect's middle and whose principal values match within about 5% of the largest, by symmetry or by chance. Its values are their mean, and its place, neighbours and axis are those of one of them. Only the defect's own atoms, those with the most spin and the most strongly coupled are given, and none that lies nearly as close to the defect's image in the next cell. The values are for one frozen structure, whose spin can be gathered on fewer atoms than ESR finds. A real centre that hops or tunnels between like distortions shows their average, and one on another of the host's sites may differ.", "approximate_point_group": "C1", "shells": [{"nucleus": "¹³C", "count": 1, "role": "the defect's own and the one with the most spin in HSE06", "place_Å": "-1.13 -0.31 -0.54", "neighbours": "3 O at 1.34 to 1.37 Å", "spin_on_each_atom": {"HSE06": 0.669, "DD-PBE0": 0.688, "r²SCAN": 0.672, "PBEsol": 0.626}, "spin_in_its_sphere_in_HSE06": {"s": 0.071, "p": 0.345}, "isotropic_a_MHz": {"HSE06": 462, "DD-PBE0": 485, "r²SCAN": 513, "PBEsol": 412}, "core's_part_of_a_in_HSE06_MHz": -71.8, "axial_b_MHz": {"HSE06": 70.7, "DD-PBE0": 72.9, "r²SCAN": 72.8, "PBEsol": 64.3}, "principal_values_in_HSE06_MHz": [604, 392, 391], "axis_of_b_in_HSE06": "0.86 0.24 0.45"}, {"nucleus": "¹⁹F", "count": 1, "role": "the defect's own", "place_Å": "1.39 0.31 0.62", "from_the_nearest_atom_with_the_most_spin_Å": 2.85, "neighbours": "1 Si at 1.58 Å", "spin_on_each_atom": {"HSE06": 0.002, "DD-PBE0": 0.002, "r²SCAN": 0.003, "PBEsol": 0.004}, "isotropic_a_MHz": {"HSE06": 20.3, "DD-PBE0": 15.1, "r²SCAN": 24.8, "PBEsol": 34.4}, "core's_part_of_a_in_HSE06_MHz": 0.29, "axial_b_MHz": {"HSE06": 2.32, "DD-PBE0": 2.26, "r²SCAN": 2.21, "PBEsol": 2.51}, "principal_values_in_HSE06_MHz": [24.9, 18.1, 17.8], "axis_of_b_in_HSE06": "0.87 0.28 0.42"}, {"nucleus": "¹⁷O", "count": 1, "place_Å": "-0.22 -1.07 -1.15", "from_the_nearest_atom_with_the_most_spin_Å": 1.34, "neighbours": "1 C at 1.34 Å and 1 Si at 1.60 Å", "spin_on_each_atom": {"HSE06": 0.09, "DD-PBE0": 0.086, "r²SCAN": 0.087, "PBEsol": 0.097}, "spin_in_its_sphere_in_HSE06": {"s": 0.004, "p": 0.058}, "isotropic_a_MHz": {"HSE06": -41.1, "DD-PBE0": -42.0, "r²SCAN": -49.6, "PBEsol": -38.8}, "core's_part_of_a_in_HSE06_MHz": 10.8, "axial_b_MHz": {"HSE06": -15.5, "DD-PBE0": -15.4, "r²SCAN": -15.5, "PBEsol": -15.4}, "principal_values_in_HSE06_MHz": [-72.1, -26.0, -25.1], "axis_of_b_in_HSE06": "0.93 0.11 0.36", "quadrupole_coupling_eQVzz/h_MHz": {"HSE06": -10.2, "DD-PBE0": -10.4, "r²SCAN": -10.1, "PBEsol": -9.71}, "η_in_HSE06": 0.16}, {"nucleus": "¹⁷O", "count": 1, "place_Å": "-1.32 -0.60 0.78", "from_the_nearest_atom_with_the_most_spin_Å": 1.36, "neighbours": "1 C at 1.36 Å and 1 Si at 1.64 Å", "spin_on_each_atom": {"HSE06": 0.09, "DD-PBE0": 0.086, "r²SCAN": 0.088, "PBEsol": 0.096}, "spin_in_its_sphere_in_HSE06": {"s": 0.002, "p": 0.064}, "isotropic_a_MHz": {"HSE06": -13.4, "DD-PBE0": -14.7, "r²SCAN": -20.9, "PBEsol": -10.7}, "core's_part_of_a_in_HSE06_MHz": 12.3, "axial_b_MHz": {"HSE06": -17.2, "DD-PBE0": -17.1, "r²SCAN": -17.3, "PBEsol": -16.8}, "principal_values_in_HSE06_MHz": [-47.7, 4.29, 3.29], "axis_of_b_in_HSE06": "0.68 0.20 0.70", "quadrupole_coupling_eQVzz/h_MHz": {"HSE06": -9.24, "DD-PBE0": -9.43, "r²SCAN": -9.15, "PBEsol": -8.78}, "η_in_HSE06": 0.42}, {"nucleus": "¹⁷O", "count": 1, "place_Å": "-0.95 1.03 -0.78", "from_the_nearest_atom_with_the_most_spin_Å": 1.37, "neighbours": "1 C at 1.37 Å and 1 Si at 1.64 Å", "spin_on_each_atom": {"HSE06": 0.09, "DD-PBE0": 0.087, "r²SCAN": 0.088, "PBEsol": 0.096}, "spin_in_its_sphere_in_HSE06": {"s": 0.001, "p": 0.065}, "isotropic_a_MHz": {"HSE06": -8.31, "DD-PBE0": -9.19, "r²SCAN": -16.0, "PBEsol": -6.49}, "core's_part_of_a_in_HSE06_MHz": 12.6, "axial_b_MHz": {"HSE06": -17.3, "DD-PBE0": -17.3, "r²SCAN": -17.4, "PBEsol": -16.9}, "principal_values_in_HSE06_MHz": [-42.9, 9.26, 8.68], "axis_of_b_in_HSE06": "0.79 0.56 0.26", "quadrupole_coupling_eQVzz/h_MHz": {"HSE06": -9.23, "DD-PBE0": -9.4, "r²SCAN": -9.12, "PBEsol": -8.79}, "η_in_HSE06": 0.46}, {"nucleus": "²⁹Si", "count": 1, "place_Å": "-1.76 1.91 -1.90", "from_the_nearest_atom_with_the_most_spin_Å": 2.67, "neighbours": "4 O at 1.61 to 1.64 Å", "spin_on_each_atom": {"HSE06": 0.004, "DD-PBE0": 0.004, "r²SCAN": 0.005, "PBEsol": 0.006}, "spin_in_its_sphere_in_HSE06": {"s": 0.002, "p": 0.003, "d": 0.001}, "isotropic_a_MHz": {"HSE06": -16.2, "DD-PBE0": -14.9, "r²SCAN": -15.7, "PBEsol": -18.2}, "axial_b_MHz": {"HSE06": -2.03, "DD-PBE0": -1.95, "r²SCAN": -2.02, "PBEsol": -2.19}, "principal_values_in_HSE06_MHz": [-20.3, -14.3, -14.1], "axis_of_b_in_HSE06": "-0.04 0.86 -0.51"}, {"nucleus": "²⁹Si", "count": 1, "place_Å": "-2.69 -0.29 1.61", "from_the_nearest_atom_with_the_most_spin_Å": 2.66, "neighbours": "4 O at 1.61 to 1.64 Å", "spin_on_each_atom": {"HSE06": 0.004, "DD-PBE0": 0.003, "r²SCAN": 0.004, "PBEsol": 0.006}, "spin_in_its_sphere_in_HSE06": {"s": 0.001, "p": 0.002, "d": 0.002}, "isotropic_a_MHz": {"HSE06": -6.28, "DD-PBE0": -5.34, "r²SCAN": -5.79, "PBEsol": -7.48}, "axial_b_MHz": {"HSE06": -1.56, "DD-PBE0": -1.5, "r²SCAN": -1.57, "PBEsol": -1.7}, "principal_values_in_HSE06_MHz": [-9.4, -4.82, -4.6], "axis_of_b_in_HSE06": "-0.31 0.28 0.91"}, {"nucleus": "¹⁷O", "count": 1, "place_Å": "1.63 -2.86 -0.68", "from_the_nearest_atom_with_the_most_spin_Å": 3.76, "neighbours": "2 Si at 1.61 Å", "spin_on_each_atom": {"HSE06": 0.004, "DD-PBE0": 0.003, "r²SCAN": 0.004, "PBEsol": 0.005}, "spin_in_its_sphere_in_HSE06": {"s": 0.001, "p": 0.002}, "isotropic_a_MHz": {"HSE06": -5.87, "DD-PBE0": -5.06, "r²SCAN": -7.03, "PBEsol": -8.09}, "core's_part_of_a_in_HSE06_MHz": 0.18, "axial_b_MHz": {"HSE06": -0.5, "DD-PBE0": -0.47, "r²SCAN": -0.55, "PBEsol": -0.55}, "principal_values_in_HSE06_MHz": [-6.86, -5.41, -5.33], "axis_of_b_in_HSE06": "-0.49 0.87 0.07", "quadrupole_coupling_eQVzz/h_MHz": {"HSE06": -5.56, "DD-PBE0": -5.65, "r²SCAN": -5.3, "PBEsol": -5.29}, "η_in_HSE06": 0.2}], "agreement_between_methods": {"about": "Each is against HSE06. The overlap is 1 − Σ|s − s′|/Σ(|s| + |s′|) over all atoms, and is 1 where their spins are the same. The counts and the mean are over the shells above that have a principal value of 5 MHz or more in HSE06, and the mean is of the changes' sizes, in the principal value whose axis lies nearest to that of HSE06's largest.", "DD-PBE0": {"overlap_of_the_atoms'_spins": 0.98, "shells_with_the_same_sign_of_a": "8 of 8", "same_strongest_shell": true, "mean_change_in_the_largest_principal_value_percent": 8}, "r²SCAN": {"overlap_of_the_atoms'_spins": 0.99, "shells_with_the_same_sign_of_a": "8 of 8", "same_strongest_shell": true, "mean_change_in_the_largest_principal_value_percent": 12}, "PBEsol": {"overlap_of_the_atoms'_spins": 0.96, "shells_with_the_same_sign_of_a": "8 of 8", "same_strongest_shell": true, "mean_change_in_the_largest_principal_value_percent": 18}}, "host_crystal": {"space_group": "P3_221", "primitive_cell_Å": ["4.9192 0.0000 0.0000", "-2.4596 4.2602 0.0000", "0.0000 0.0000 5.4160"], "supercell_matrix": [[-2, 1, 0], [-2, -3, 0], [2, 1, 2]], "nearest_image_Å": 13}, "run_times": ["a rough start in PBEsol or PBEsol+U, an HSE06 relaxation, and the couplings in HSE06 and then in the three other methods, in VASP (144 atoms): 6,059 s on 16 vCPUs (AMD EPYC)."]}